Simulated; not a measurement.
{"formula": "YTaO4", "space_group": "C2/c", "property": "infrared spectrum", "method": {"name": "r²SCAN, from the harmonic vibrations at Γ and the Born charges", "program": "dft", "known_error": "In our tests of r²SCAN on 200 measured infrared and Raman lines of 41 crystals, half of the frequencies were within 1.6% and nine in ten within 7%, soft ones worst, but no intensity was compared with a measurement."}, "notes": ["By symmetry, the optical modes are 8Ag + 10Bg, seen in Raman spectra alone; and 7Au + 8Bu, seen in infrared spectra alone.", "The lines are at their harmonic, transverse frequencies. Stability away from Γ wasn't calculated. Only some are described one by one, mostly the strongest. Intensities are areas, averaged over directions and for a mole of the formula as it's written. A relative one has the largest as 100, and is null where symmetry forbids the line. Brackets give the direction of the field that is absorbed. Only the main shares of the kinetic energy are given. A line with no motion named may still stretch bonds.", "The values leave out spin–orbit coupling.", "The remaining notes are on the crystal's structure and ground state.", "In a wide-gap oxide of Ti, V, Nb, Ta, Mo or W, the gap in r²SCAN is typically 0 to 15% below the measured edge of absorption, by our tests."], "caution": "Some of these results are doubtful; see the notes after them.", "structure": {"cell": {"a": 6.991, "b": 10.968, "c": 5.06, "beta": 130.66}, "sites": [["Y", "4e", 0, 0.1315, 0.25], ["Ta", "4e", 0, 0.6019, 0.25], ["O", "8f", 0.1575, 0.2903, 0.6608], ["O", "8f", 0.2426, 0.4685, 0.2117]], "relaxed_in": "r²SCAN", "starting_structure": "a calculated one from the Materials Project"}, "values": {"infrared_active_lines": 15, "strongest_line_cm-1": 547, "its_intensity_km_per_mol": 1251, "total_intensity_km_per_mol": 6039, "highest_polar_longitudinal_frequency_cm-1": 834, "lines": [{"frequency_cm-1": 114, "symmetry": "Ag", "relative_intensity": null, "raman_active": true, "kinetic_energy": "Ta 71%, Y 16%", "motion": "shifts TaO₄ groups"}, {"frequency_cm-1": 162, "symmetry": "Bu (⊥ b)", "relative_intensity": 47, "raman_active": false, "kinetic_energy": "O 79%, Ta 19%", "motion": "bends TaO₄ groups"}, {"frequency_cm-1": 202, "symmetry": "Bu (⊥ b)", "relative_intensity": 23, "raman_active": false, "kinetic_energy": "Y 68%, Ta 16%, O 16%"}, {"frequency_cm-1": 261, "symmetry": "Au (∥ b)", "relative_intensity": 38, "raman_active": false, "kinetic_energy": "O 88%", "motion": "bends TaO₄ groups"}, {"frequency_cm-1": 343, "symmetry": "Bu (⊥ b)", "relative_intensity": 36, "raman_active": false, "kinetic_energy": "O 91%", "motion": "turns TaO₄ groups"}, {"frequency_cm-1": 437, "symmetry": "Au (∥ b)", "relative_intensity": 37, "raman_active": false, "kinetic_energy": "O 94%", "motion": "bends TaO₄ groups"}, {"frequency_cm-1": 547, "symmetry": "Bu (⊥ b)", "relative_intensity": 100, "raman_active": false, "kinetic_energy": "O 86%", "motion": "stretches Ta–O antisymmetrically"}, {"frequency_cm-1": 638, "symmetry": "Au (∥ b)", "relative_intensity": 45, "raman_active": false, "kinetic_energy": "O 96%", "motion": "stretches Ta–O antisymmetrically"}, {"frequency_cm-1": 659, "symmetry": "Bu (⊥ b)", "relative_intensity": 87, "raman_active": false, "kinetic_energy": "O 92%", "motion": "stretches Ta–O antisymmetrically"}, {"frequency_cm-1": 820, "symmetry": "Ag", "relative_intensity": null, "raman_active": true, "kinetic_energy": "O 97%", "motion": "stretches Ta–O"}], "all_absorbing_lines_cm-1": [159, 162, 177, 202, 216, 261, 288, 343, 392, 437, 543, 547, 638, 659, 801], "their_relative_intensities": [1, 47, 12, 23, 12, 38, 10, 36, 21, 37, 4, 100, 45, 87, 9]}, "measured": ["The measured highest Raman-active phonon that isn't an LO mode is 825 cm⁻¹, at room temperature, by Raman spectroscopy (Feng et al., Physical Review B, 2014).", "A measured frequency includes anharmonicity, which a harmonic one leaves out, and a mode that the measurement doesn't see can lie higher."], "ground_state": {"method": "r²SCAN", "program": "dft", "energy_above_hull_meV_per_atom": 0, "magnetic_order": "none"}, "notes_on_the_results": {"notes": ["The second strongest line, at 659 cm⁻¹, is 87% as strong as the strongest, so a small error could make them change places.", "The Born charges, as means over directions and each element's atoms, are 4.15 for Y, 5.51 for Ta and −2.42 for O."]}, "run_times": {"this_property": ["r²SCAN DFPT Γ-point phonons, permittivity and Born charges with their ground state (12 atoms, 75 k-points, 144-point k-mesh for the field's response in a reduced basis): 4.8 min on 16 vCPUs (Intel Xeon)."]}}